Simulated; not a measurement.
{"material": "amorphous B₇₉H₂₁ at 2.134 g/cm³", "family": "covalent amorphous films", "design": {"base": "B", "second": "H", "second_percent": 21, "third": null, "third_percent": 0, "fourth": null, "fourth_percent": 0, "packing": 97}, "nominal_atomic_percent": {"B": 79.0, "H": 21.0}, "method": "One cell of this glass, which learned potentials quenched from the melt and DFT then relaxed. One cell's values scatter about the glass's. Springs hindered gas molecules from forming while it was hot, and where there is Si they also hinder any O from bonding to C or H. The density is an input. So fast a quench leaves far more dangling bonds than a real film has, and the composition may really crystallise or unmix. VASP then calculated the cells in r²SCAN+rVV10 at one k-point, without spin. A cell counts as relaxed if no force is over 0.15 eV/Å. A learned potential proposes how the ions follow a strain or a field, and directions in which it slides are pinned. That can leave one cell's modulus a fifth too high. The moduli are Voigt's averages, an upper bound. Neighbours are counted within 0.4 Å of the sum of their covalent radii but not across four-membered rings, and their means are over the atoms other than hydrogen. The mean bond length averages each kind of bond's median, and leaves out bonds to hydrogen. The formation energy is from the elements' crystals and molecules, whose runs had their own cutoff and k-meshes, with no correction. The electrons' responses are plain r²SCAN's. The spectrum is of independent electrons on a finer mesh, with the empty bands raised by HSE06's shift. The index is at 633 nm, from ε∞ in a finite field, with that spectrum's dispersion. A defect's absorption can pull a cell's index below √ε∞.", "check_against_measurements": {"summary": "Against measurements on deposited films, at their measured densities, this method's mean error, and its root-mean-square error in a change, were: Young's modulus 15% high and 31% (9 cases, and 4 with no value); index 31% high and 76% (10 cases, and 7 with no value); dielectric constant κ 4% low and 23% (13 cases, and 1 with no value). Over amorphous materials of all sorts, they were 1% high and 2% for 50 bond lengths, and 1% high and 13% for 53 coordination numbers. The index did no better than predicting no change. No formation energy or thermal conductivity was compared.", "properties": {"Young's modulus": {"bar": "missed, with an error in a change of 31%, against a bar of 22% and 143% for predicting no change", "least_change_taken_as_resolved": "37%"}, "dielectric constant κ": {"bar": "missed, with an error in a change of 23%, against a bar of 15% and 40% for predicting no change", "least_change_taken_as_resolved": "27%"}, "mean bond length": {"bar": "missed, with an error in a change of 2.7% among films, against a bar of 2% and 22% for predicting no change", "least_change_taken_as_resolved": "4%"}, "mean coordination number": {"bar": "missed, with an error in a change of 13% (15% among films), against a bar of 10% and 69% for predicting no change", "least_change_taken_as_resolved": "17%"}}, "failed": {"refractive index": "an error in a change of 76%, against a bar of 3.5% and 18% for predicting no change"}}, "caution": "Some of these results are doubtful; see the notes after them.", "atoms_in_the_cell": {"B": 93, "H": 25}, "density_g_per_cm3": 2.134, "youngs_modulus_gpa": 303.141, "mean_coordination": 6.022, "mean_bond_length_angstrom": 1.782, "formation_energy_ev_per_atom": 0.1, "pressure_gpa": 4.422, "bulk_modulus_gpa": 161.071, "shear_modulus_gpa": 127.764, "hse06_gap_between_levels_at_gamma_ev": 0.462, "failures": ["It gave no response to a field. Its ε∞ was very uneven or far too large, as a level in the gap can make it, and is left out."], "structure_from_the_learned_potential": {"cubic_cell_side_angstrom": 9.29, "positions_angstrom": {"B": [[2.418, 4.416, 0.696], [2.517, 6.727, 4.046], [6.659, 6.977, 7.754], [6.687, 3.567, 0.064], [7.798, 6.885, 5.232], [6.103, 2.154, 0.869], [3.817, 3.558, 7.602], [6.985, 5.105, 6.482], [2.496, 8.277, 4.872], [9.03, 8.522, 8.376], [0.611, 1.496, 0.577], [1.3, 9.242, 4.169], [3.801, 7.372, 7.856], [5.298, 0.661, 7.642], [8.254, 6.972, 8.464], [6.078, 1.451, 3.892], [5.252, 2.36, 2.467], [1.121, 5.714, 4.666], [3.623, 1.523, 2.409], [2.429, 4.583, 7.104], [1.453, 2.136, 8.447], [5.266, 4.426, 8.87], [0.549, 1.733, 6.958], [3.859, 7.018, 0.215], [2.336, 7.046, 8.526], [0.16, 3.136, 5.836], [3.918, 5.293, 0.951], [4.473, 8.505, 6.895], [4.435, 0.945, 3.922], [5.353, 6.193, 8.869], [5.17, 5.89, 5.573], [6.176, 8.406, 0.955], [7.542, 5.911, 3.742], [1.498, 8.555, 8.382], [8.309, 6.125, 6.943], [1.164, 3.996, 4.505], [6.791, 6.966, 0.197], [5.322, 8.188, 2.5], [8.092, 4.359, 0.619], [6.899, 1.689, 2.318], [4.435, 8.452, 1.002], [7.927, 2.97, 2.642], [9.04, 6.6, 4.078], [8.46, 0.643, 0.003], [9.014, 2.075, 8.474], [7.581, 4.21, 3.716], [4.003, 5.057, 6.505], [1.922, 6.919, 5.68], [5.25, 7.721, 5.516], [2.4, 6.133, 0.646], [3.65, 1.562, 5.361], [3.512, 0.637, 0.9], [6.871, 8.313, 5.379], [9.274, 4.993, 3.459], [6.777, 2.053, 5.377], [3.57, 0.639, 6.834], [7.036, 0.65, 6.59], [0.945, 8.352, 5.661], [4.366, 2.135, 0.922], [6.558, 3.654, 7.643], [2.05, 0.675, 0.008], [4.761, 4.306, 4.888], [0.622, 9.232, 6.996], [0.6, 9.06, 0.505], [8.193, 3.54, 8.454], [3.648, 9.061, 2.429], [6.989, 0.667, 0.897], [7.319, 0.556, 4.772], [1.109, 4.569, 6.086], [5.747, 8.971, 4.064], [2.039, 0.752, 7.556], [2.337, 3.586, 8.501], [8.957, 3.369, 4.103], [5.095, 2.634, 5.294], [9.125, 5.262, 8.56], [8.21, 6.07, 0.652], [8.504, 4.31, 6.931], [2.396, 8.297, 3.211], [3.879, 9.034, 5.336], [5.514, 5.293, 7.392], [6.138, 8.345, 6.932], [4.347, 2.152, 6.852], [1.571, 5.315, 8.577], [0.179, 6.697, 5.733], [8.462, 0.7, 7.522], [3.839, 3.584, 0.131], [6.902, 9.068, 2.4], [2.735, 6.278, 6.976], [6.028, 2.219, 6.863], [5.296, 0.648, 0.084], [6.54, 4.953, 4.827], [7.703, 3.455, 5.324], [6.592, 5.258, 0.862]], "H": [[6.143, 5.164, 1.931], [2.597, 2.02, 5.107], [0.53, 8.338, 1.429], [8.557, 3.575, 1.581], [2.674, 2.158, 2.735], [4.042, 4.406, 3.961], [0.723, 2.063, 1.607], [5.227, 7.051, 2.814], [3.511, 6.175, 3.771], [1.684, 6.557, 1.47], [9.026, 2.405, 3.222], [8.851, 6.567, 1.498], [9.227, 7.417, 3.255], [1.971, 7.063, 2.896], [7.909, 8.548, 2.715], [1.839, 3.953, 1.618], [5.188, 3.486, 2.8], [0.204, 8.717, 4.613], [2.135, 3.534, 4.025], [1.195, 8.824, 2.923], [1.216, 1.122, 4.133], [7.012, 6.502, 2.898], [0.405, 5.009, 2.369], [8.388, 0.623, 4.307], [4.338, 5.286, 2.047]]}}, "structure_relaxed_by_dft": {"cubic_cell_side_angstrom": 9.29, "positions_angstrom": {"B": [[2.458, 4.413, 0.791], [2.558, 6.742, 3.933], [6.509, 7.016, 7.901], [6.66, 3.54, 0.079], [7.906, 6.89, 5.407], [6.122, 2.129, 0.843], [3.774, 3.533, 7.676], [7.047, 5.23, 6.349], [2.573, 8.329, 4.758], [9.084, 8.463, 8.333], [0.611, 1.49, 0.602], [1.299, 9.263, 4.093], [3.335, 7.752, 7.856], [5.283, 0.654, 7.627], [8.234, 6.964, 8.458], [6.212, 1.296, 3.77], [5.254, 2.324, 2.484], [1.17, 5.728, 4.601], [3.646, 1.514, 2.427], [2.42, 4.587, 7.166], [1.43, 2.188, 8.494], [5.231, 4.373, 8.682], [0.549, 1.749, 6.966], [3.841, 6.967, 0.145], [2.228, 6.882, 8.505], [0.154, 3.139, 5.904], [3.984, 5.334, 0.86], [4.389, 8.52, 6.851], [4.539, 1.117, 3.913], [5.391, 6.066, 8.994], [5.169, 5.874, 5.614], [6.171, 8.419, 0.948], [7.572, 5.89, 3.826], [1.584, 8.608, 8.333], [8.431, 6.064, 6.948], [1.152, 4.025, 4.523], [6.809, 6.96, 0.276], [5.256, 8.13, 2.467], [8.056, 4.384, 0.622], [6.94, 1.673, 2.26], [4.419, 8.438, 0.922], [7.926, 2.975, 2.632], [9.032, 6.595, 4.147], [8.498, 0.576, 9.278], [8.975, 2.065, 8.491], [7.558, 4.19, 3.711], [4.022, 4.966, 6.525], [2.047, 6.967, 5.572], [5.209, 7.714, 5.505], [2.395, 6.111, 0.685], [3.637, 1.611, 5.286], [3.535, 0.646, 0.874], [6.853, 8.257, 5.479], [9.264, 4.994, 3.482], [6.753, 2.012, 5.336], [3.622, 0.672, 6.726], [7.004, 0.613, 6.622], [1.029, 8.377, 5.599], [4.34, 2.136, 0.934], [6.542, 3.62, 7.674], [2.077, 0.726, 9.29], [4.713, 4.337, 4.89], [0.665, 9.226, 6.927], [0.657, 9.032, 0.494], [8.155, 3.539, 8.433], [3.642, 9.015, 2.332], [7.006, 0.605, 0.831], [7.323, 0.474, 4.84], [1.019, 4.762, 6.121], [5.682, 8.917, 4.089], [2.019, 0.859, 7.571], [2.286, 3.604, 8.574], [8.949, 3.359, 4.153], [5.026, 2.656, 5.281], [9.064, 5.243, 8.611], [8.244, 6.084, 0.7], [8.507, 4.315, 6.925], [2.361, 8.313, 3.112], [3.938, 9.091, 5.235], [5.614, 5.424, 7.368], [6.044, 8.339, 6.994], [4.285, 2.166, 6.878], [1.501, 5.219, 8.707], [0.338, 6.67, 5.756], [8.473, 0.677, 7.493], [3.832, 3.574, 0.133], [6.844, 9.079, 2.456], [2.727, 6.252, 6.93], [6.033, 2.237, 6.834], [5.311, 0.642, 0.052], [6.448, 4.794, 4.812], [7.673, 3.464, 5.354], [6.62, 5.287, 0.927]], "H": [[6.196, 5.152, 2.001], [2.56, 2.021, 5.062], [0.621, 8.297, 1.408], [8.566, 3.587, 1.555], [2.68, 2.133, 2.722], [4.038, 4.411, 3.918], [0.639, 2.041, 1.647], [5.207, 6.982, 2.758], [3.541, 6.198, 3.6], [1.659, 6.618, 1.442], [9.027, 2.399, 3.268], [8.883, 6.558, 1.561], [9.177, 7.434, 3.339], [1.944, 7.081, 2.827], [7.853, 8.562, 2.782], [1.997, 3.952, 1.778], [5.253, 3.438, 2.839], [0.242, 8.757, 4.587], [2.097, 3.534, 4.025], [1.179, 8.857, 2.849], [1.206, 1.144, 4.056], [6.977, 6.556, 3.067], [0.358, 4.973, 2.382], [8.414, 0.579, 4.426], [4.408, 5.322, 1.951]]}}, "notes_on_the_results": {"known_limit": "A later test found that the cells of amorphous B₇₉H₂₁ at 2.134 g/cm³ (a packing of 97) have partly unmixed. On average, B is 98% of the atoms in a cell's richer half and 60% in the other, where a random mix would give about 85% and 73%. The means over the cells may therefore depend on their size, and needn't be a uniform film's. "}, "run_times": ["melt and quenches on learned NEPs in LAMMPS, and an anneal on PET-MAD-S 1.6, 6 runs (116 to 118 atoms): 4,624 to 6,847 s each on 4 vCPUs (AMD EPYC, Intel Xeon).", "r²SCAN+rVV10 relaxation in VASP, 6 runs (116 to 118 atoms): 269 to 852 s each on 16 vCPUs (AMD EPYC, Intel Xeon).", "r²SCAN response to a field in VASP, with no result: 1,849 s on 16 vCPUs (AMD EPYC).", "r²SCAN+rVV10 elastic constants in VASP, with no result, 2 runs: 360 to 1,024 s each on 16 vCPUs (AMD EPYC, Intel Xeon).", "HSE06 levels in VASP, 4 runs (116 to 118 atoms): 44 to 57 s each on 16 vCPUs (AMD EPYC, Intel Xeon).", "r²SCAN optical spectrum in VASP, 4 runs (116 to 118 atoms): 133 to 246 s each on 16 vCPUs (AMD EPYC).", "r²SCAN response to a field in VASP, 3 runs (116 to 118 atoms): 540 to 994 s each on 16 vCPUs (AMD EPYC).", "r²SCAN+rVV10 force constants in VASP, 3 runs (116 to 118 atoms): 345 to 720 s each on 16 vCPUs (AMD EPYC, Intel Xeon).", "r²SCAN+rVV10 elastic constants in VASP, 4 runs (116 to 118 atoms): 666 to 948 s each on 16 vCPUs (AMD EPYC)."]}